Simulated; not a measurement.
{"formula": "Cs2RbFe(CN)6", "space_group": "P2_1/c", "property": "phonon spectrum", "method": {"name": "harmonic phonons by finite displacements in r²SCAN", "program": "The DFT code for the forces and phonopy 4.13 for the interpolation, with our own scripts for the force constants and sums", "known_error": "In our tests of r²SCAN on magnetic insulators, mostly with a U, the highest optical frequency at Γ, without any longitudinal shift, was typically 1% from the measured one and at worst 35% (17 crystals), and the entropy, which lacks the spins' part, up to 22% too low (4)."}, "notes": ["The force constants are from frozen waves at 8 distinct wavevectors, on a superlattice that is at least 15 Å across.", "The LO–TO splitting is from Born charges and ε∞ found by perturbation theory with PBEsol+U, on the crystal as relaxed in PBEsol+U, with a U of 3.5 eV on Fe, so the longitudinal modes and the highest frequency are less sure than the rest.", "The sums over the modes are given whether or not the crystal survives to each temperature, and leave out anharmonicity, thermal expansion and the spins' part.", "An instability between the calculated wavevectors could be missed, as could a weak one to a uniform strain.", "The Debye temperature is that of a Debye spectrum with the same mean frequency, and can lie far from the usual one, which rests on the sound waves.", "The dispersion's lines are in the reciprocal axes of the conventional cell, and run from Γ up to the wave that doubles the primitive cell. A point with * is interpolated, which is least sure for the lowest branches, and can make a real mode imaginary. At ζ = 0 the longitudinal modes have their shift for that direction. Only the lowest and the highest modes are listed, and … stands for the rest.", "Wavevectors q are in the reciprocal axes of the conventional cell.", "The remaining notes are on the crystal's structure and ground state.", "r²SCAN can choose the wrong magnetic order, or give one to a crystal that really has none."], "caution": "Some of these results are doubtful; see the notes after them.", "structure": {"cell": {"a": 7.829, "b": 8.257, "c": 13.516, "beta": 123.98}, "sites": [["Cs", "4e", 0.2185, 0.0758, 0.743], ["Rb", "2a", 0, 0, 0], ["Fe", "2d", 0.5, 0, 0.5], ["C", "4e", 0.2646, 0.1184, 0.4688], ["C", "4e", 0.3322, 0.6915, 0.9496], ["C", "4e", 0.4227, 0.0269, 0.3395], ["N", "4e", 0.1183, 0.1884, 0.4473], ["N", "4e", 0.228, 0.6937, 0.4187], ["N", "4e", 0.377, 0.0479, 0.2423]], "relaxed_in": "r²SCAN", "starting_structure": "a calculated one from the Materials Project"}, "values": {"has_imaginary_modes": null, "highest_frequency_cm-1": 2178, "optical_frequencies_at_gamma_cm-1": [23, 29, 35, 37, 37, 39, 39, 45, 45, 48, 50, 52, 54, 57, 61, 65, 68, 74, 74, 78, 82, 85, 86, 92, 94, 95, 99, 106, 108, 109, 110, 128, 134, 135, 144, 149, 151, 152, 153, 158, 163, 166, 167, 168, 171, 329, 329, 331, 332, 341, 343, 385, 385, 391, 391, 393, 393, 399, 399, 402, 402, 410, 411, 433, 433, 435, 437, 462, 463, 472, 474, 479, 479, 481, 482, 484, 485, 569, 569, 577, 577, 2150, 2151, 2151, 2152, 2152, 2154, 2156, 2157, 2157, 2160, 2178, 2178], "frequencies_at_zone_boundary_cm-1": {"q = (1/2, 0, 0)": [16, 21, 23, 28, 30, 31, 32, 37, 39, 40, 41, 44, 53, 55, 59, 63, 63, 64, 68, 70, 72, 72, 75, 77, 83, 84, 91, 92, 95, 95, 106, 108, 118, 119, 124, 132, 134, 135, 151, 152, 152, 154, 163, 168, 169, 170, 171, 177, 329, 329, 331, 332, 341, 341, 385, 385, 391, 392, 392, 393, 399, 399, 401, 401, 411, 411, 434, 435, 437, 438, 462, 463, 472, 473, 479, 479, 481, 482, 485, 485, 569, 569, 577, 577, 2151, 2151, 2152, 2152, 2154, 2154, 2156, 2157, 2158, 2159, 2178, 2178], "q = (0, 0, 1/2)": [17, 17, 21, 21, 29, 29, 32, 32, 41, 41, 49, 49, 52, 52, 55, 55, 60, 60, 66, 66, 72, 72, 83, 83, 87, 87, 92, 92, 98, 98, 106, 106, 118, 118, 127, 127, 140, 140, 151, 151, 153, 153, 165, 165, 167, 167, 168, 168, 329, 329, 331, 331, 342, 342, 386, 386, 391, 391, 393, 393, 399, 399, 402, 402, 410, 410, 433, 433, 438, 438, 462, 462, 473, 473, 479, 479, 482, 482, 484, 484, 569, 569, 577, 577, 2150, 2150, 2152, 2152, 2154, 2154, 2156, 2156, 2159, 2159, 2178, 2178], "q = (0, 1/2, 1/2)": [21, 21, 25, 25, 31, 31, 32, 32, 41, 41, 46, 46, 57, 57, 60, 60, 67, 67, 69, 69, 74, 74, 74, 74, 79, 79, 89, 89, 90, 90, 114, 114, 115, 115, 130, 130, 141, 141, 152, 152, 152, 152, 162, 162, 166, 166, 175, 175, 329, 329, 331, 331, 341, 341, 385, 385, 391, 391, 393, 393, 399, 399, 402, 402, 412, 412, 433, 433, 437, 437, 462, 462, 473, 473, 479, 479, 482, 482, 484, 484, 569, 569, 577, 577, 2150, 2150, 2152, 2152, 2154, 2154, 2157, 2157, 2158, 2158, 2178, 2178], "q = (1/2, 1/2, 0)": [22, 22, 29, 29, 32, 32, 34, 34, 37, 37, 39, 39, 52, 52, 55, 55, 60, 60, 66, 66, 70, 70, 79, 79, 83, 83, 90, 90, 104, 104, 109, 109, 114, 114, 128, 128, 135, 135, 152, 152, 157, 157, 157, 157, 169, 169, 176, 176, 329, 329, 331, 331, 341, 341, 385, 385, 391, 391, 393, 393, 399, 399, 402, 402, 411, 411, 434, 434, 436, 436, 463, 463, 473, 473, 479, 479, 481, 481, 485, 485, 569, 569, 577, 577, 2151, 2151, 2152, 2152, 2153, 2153, 2158, 2158, 2158, 2158, 2178, 2178], "q = (1/2, 0, 1/2)": [22, 22, 29, 29, 32, 32, 33, 33, 38, 38, 44, 44, 49, 49, 56, 56, 62, 62, 69, 69, 73, 73, 77, 77, 88, 88, 91, 91, 96, 96, 105, 105, 115, 115, 128, 128, 136, 136, 151, 151, 156, 156, 165, 165, 167, 167, 175, 175, 329, 329, 331, 331, 341, 341, 385, 385, 392, 392, 393, 393, 399, 399, 401, 401, 411, 411, 435, 435, 436, 436, 463, 463, 473, 473, 479, 479, 481, 481, 485, 485, 569, 569, 577, 577, 2151, 2151, 2152, 2152, 2153, 2153, 2157, 2157, 2159, 2159, 2178, 2178], "q = (0, 1/2, 0)": [22, 22, 27, 27, 29, 29, 36, 36, 41, 41, 43, 43, 48, 48, 62, 62, 64, 64, 70, 70, 71, 71, 78, 78, 84, 84, 90, 90, 90, 90, 111, 111, 114, 114, 129, 129, 145, 145, 149, 149, 155, 155, 160, 160, 168, 168, 173, 173, 329, 329, 331, 331, 342, 342, 385, 385, 391, 391, 393, 393, 399, 399, 402, 402, 413, 413, 433, 433, 436, 436, 462, 462, 473, 473, 479, 479, 482, 482, 484, 484, 569, 569, 577, 577, 2150, 2150, 2152, 2152, 2154, 2154, 2157, 2157, 2158, 2158, 2178, 2178], "q = (1/2, 1/2, 1/2)": [23, 23, 28, 28, 30, 30, 36, 36, 39, 39, 44, 44, 52, 52, 54, 54, 56, 56, 61, 61, 72, 72, 79, 79, 83, 83, 91, 91, 103, 103, 107, 107, 114, 114, 131, 131, 132, 132, 154, 154, 155, 155, 162, 162, 165, 165, 176, 176, 329, 329, 331, 331, 341, 341, 385, 385, 391, 391, 393, 393, 399, 399, 402, 402, 411, 411, 434, 434, 436, 436, 463, 463, 473, 473, 479, 479, 481, 481, 484, 484, 569, 569, 577, 577, 2151, 2151, 2152, 2152, 2153, 2153, 2157, 2157, 2159, 2159, 2178, 2178]}, "dispersion_cm-1": {"(ζ, 0, 0)": {"ζ = 0": [0, 0, 0, 23, 29, 35, 37, 37, 39, 39, 45, 45, 48, 51, 53, 53, 59, 61, "…", 2157, 2157, 2160, 2178, 2178], "ζ = 1/4*": [16, 18, 25, 28, 30, 31, 33, 36, 39, 44, 44, 47, 48, 50, 52, "…", 2156, 2157, 2158, 2159, 2178, 2178], "ζ = 1/2": [16, 21, 23, 28, 30, 31, 32, 37, 39, 40, 41, 43, 53, 55, 59, "…", 2157, 2158, 2159, 2178, 2178]}, "(0, ζ, 0)": {"ζ = 0": [0, 0, 0, 24, 29, 36, 37, 37, 39, 39, 45, 45, 48, 51, 53, 53, 57, "…", 2157, 2157, 2160, 2178, 2178], "ζ = 1/4*": [13, 15, 25, 27, 32, 32, 35, 36, 39, 43, 44, 44, 46, 49, 55, "…", 2157, 2158, 2159, 2178, 2178], "ζ = 1/2": [22, 22, 27, 27, 29, 29, 36, 36, 41, 41, 43, 43, 48, 48, 62, 62, 64, 64, 70, 70, 71, 71, 78, 78, 84, 84, 90, 90, 90, 90, "…", 2152, 2152, 2154, 2154, 2157, 2157, 2158, 2158, 2178, 2178]}, "(0, 0, ζ)": {"ζ = 0": [0, 0, 0, 23, 29, 35, 37, 39, 39, 43, 45, 46, 48, 53, 53, 54, 58, "…", 2157, 2157, 2160, 2178, 2178], "ζ = 1/4*": [9, 10, 20, 22, 28, 30, 33, 35, 40, 42, 47, 49, 50, 52, 55, "…", 2157, 2158, 2159, 2178, 2178], "ζ = 1/2": [17, 17, 21, 21, 29, 29, 32, 32, 41, 41, 49, 49, 52, 52, 55, 55, 60, 60, 66, 66, 72, 72, 83, 83, 87, 87, 92, 92, 98, 98, "…", 2152, 2152, 2154, 2154, 2157, 2157, 2159, 2159, 2178, 2178]}}, "density_of_states": {"bin_width_cm-1": 200, "percent_of_modes": [50, 15, 23, 0, 0, 0, 0, 0, 0, 0, 12]}, "mean_frequency_cm-1": 477, "mean_frequency_by_element_cm-1": {"Cs": 46, "Rb": 77, "Fe": 320, "C": 699, "N": 491}, "debye_temperature_of_the_mean_frequency_K": 915, "widest_gap_cm-1": 1573, "branch_groups": [{"branches": 48, "range_cm-1": [0, 177], "kinetic_energy_percent": {"N": 45, "Cs": 25, "Rb": 12, "C": 12}}, {"branches": 4, "range_cm-1": [329, 332], "kinetic_energy_percent": {"C": 74, "N": 26}}, {"branches": 2, "range_cm-1": [341, 343], "kinetic_energy_percent": {"C": 71, "N": 29}}, {"branches": 10, "range_cm-1": [385, 402], "kinetic_energy_percent": {"C": 55, "N": 43}}, {"branches": 2, "range_cm-1": [410, 413], "kinetic_energy_percent": {"C": 63, "N": 31}}, {"branches": 4, "range_cm-1": [433, 438], "kinetic_energy_percent": {"C": 65, "N": 25}}, {"branches": 2, "range_cm-1": [462, 463], "kinetic_energy_percent": {"C": 89, "N": 11}}, {"branches": 8, "range_cm-1": [472, 485], "kinetic_energy_percent": {"C": 76, "N": 12, "Fe": 12}}, {"branches": 2, "range_cm-1": [569, 569], "kinetic_energy_percent": {"C": 50, "Fe": 41}}, {"branches": 2, "range_cm-1": [577, 577], "kinetic_energy_percent": {"C": 49, "Fe": 42}}, {"branches": 10, "range_cm-1": [2150, 2160], "kinetic_energy_percent": {"C": 56, "N": 44}}, {"branches": 2, "range_cm-1": [2178, 2178], "kinetic_energy_percent": {"C": 56, "N": 44}}], "zero_point_energy_meV_per_atom": 88.7, "vibrational_free_energy_meV_per_atom": {"50 K": 87, "100 K": 82, "200 K": 64, "298 K": 38, "600 K": -79, "1000 K": -284}, "vibrational_entropy_J_per_K_mol_atoms": {"50 K": 6.1, "100 K": 12.7, "200 K": 22.3, "298 K": 29.4, "600 K": 43.5, "1000 K": 54.9}, "isochoric_heat_capacity_J_per_K_mol_atoms": {"50 K": 7.5, "100 K": 11.5, "200 K": 16.4, "298 K": 18.8, "600 K": 21.4, "1000 K": 23.0}, "isochoric_specific_heat_at_298_K_J_per_g_K": 0.535, "mean_on_site_force_constant_N_per_m": {"Cs": 21, "Rb": 37, "Fe": 500, "C": 703, "N": 608}, "rms_displacement_along_one_axis_at_298_K_Å": null, "rms_displacement_along_one_axis_at_0_K_Å": null, "rms_displacement_by_axis_at_298_K_Å": null}, "ground_state": {"method": "r²SCAN", "program": "dft", "energy_above_hull_meV_per_atom": 94, "magnetic_order": "ferromagnetic", "kind_of_order_is_decided_in_this_method": false}, "notes_on_the_results": {"notes": ["The optical frequencies at Γ are without the shift of the longitudinal modes, which takes none above the highest.", "The zone's boundary is listed only where a wave doubles the cell. The softest mode there has 45% of its kinetic energy on Cs, 28% on N and 18% on Rb. N moves furthest.", "A mode at Γ or on the zone's boundary is too soft, beside the calculation's noise, to be sure of its frequency or that it's real, so the displacements are unsettled and may be far off, and the sums at 50 to 200 K are less sure than the rest.", "The forces are those of its calculated ferromagnetic order at 0 K.", "The remaining notes are on the crystal's structure and ground state.", "The magnetic order is undecided, since the lowest states are too close to rank with confidence. The spins lie 7.8 Å or more apart and hardly couple, so they would be paramagnetic at all but the lowest temperatures.", "The gap depends on the order: in r²SCAN and on the same k-points, another state, with opposed spins and no net moment, has a gap that is 0.05 eV wider.", "Without a U, the gap in r²SCAN of a compound with moments on an open d shell can be several times too narrow."]}, "run_times": {"this_property": ["r²SCAN single point, 227 runs (spin-polarised): from 73 s (32 atoms, 96 k-points) to 7.0 min (64 atoms, 48 k-points) on 16 vCPUs (AMD EPYC), summing to 16 h.", "PBEsol+U single point, 3 runs (32 atoms, spin-polarised): from 12 s (18 k-points) to 29 s (60 k-points) on 16 vCPUs (AMD EPYC), summing to 53 s.", "PBEsol+U search for the lowest filling of the orbitals (32 atoms, 4 k-points, spin-polarised, light settings): 2.5 min on 4 vCPUs (AMD EPYC).", "PBEsol+U relaxation (32 atoms, 18 k-points, spin-polarised, 6 steps): 26 s on 16 vCPUs (AMD EPYC).", "PBEsol+U single point with band energies, 2 runs (32 atoms, 60 k-points, spin-polarised): 41 s (bands at 19 k-points) and 49 s (bands at 59 k-points) on 16 vCPUs (AMD EPYC).", "PBEsol+U DFPT permittivity and Born charges with their ground state (32 atoms, 24 k-points, further k-points of its own for the field's response, spin-polarised): 4.1 min on 16 vCPUs (AMD EPYC).", "phonopy, phonon spectrum and thermal properties from given force constants (32 atoms): 9 s on 4 vCPUs (AMD EPYC).", "phonopy, phonon density of states from given force constants (32 atoms): 4 s on 4 vCPUs (AMD EPYC).", "phonopy, phonon dispersion from given force constants (32 atoms): 2 s on 4 vCPUs (AMD EPYC).", "Together these used 252 vCPU-hours."]}}